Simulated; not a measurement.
{"formula": "Rb3La3NpSe8", "space_group": "R-3m", "property": "relaxed structure and formation energy", "method": {"name": "r²SCAN+rVV10", "program": "dft", "known_error": "On compounds of Pa to Cm in our tests, with or without rVV10, it missed over 50 measured formation enthalpies by 0.07 to 0.08 eV per atom and 147 volumes by 2.2% on average."}, "notes": ["A learned potential took the relaxation's first steps, and DFT finished it. No distortion of lower symmetry was looked for, except any that an order of spins or orbitals brings, so the crystal may be unstable against one.", "The values with spin–orbit coupling rest on a further run, with no atom moved and the spins started along c. All the others leave it out. With Pa to Cm we haven't tested the coupling's effect on the formation energy against measurement, and it can differ much between functionals and between programs.", "The hull is built from a list of measured and predicted phases of these elements, in the same method. Most of those were relaxed by a learned potential and then loosely by DFT, which in a few left the potential's cell as it was.", "In our tests the cohesive energies of Th to Cm missed by up to 1 eV per atom.", "A label such as Se1 counts that element's sites, in the structure's order.", "The formation energy is relative to bcc Rb, double hcp La, α-Np and trigonal Se.", "Our list of phases has no other structure of this formula, so none was compared.", "A partly filled 5f shell has several states in r²SCAN, and a calculation can end in one that is up to 0.1 eV per atom above the lowest, with another gap and another ranking of the magnetic orders.", "The moments on neptunium are the spins alone, without the orbital moment, which opposes the spin and is usually as large or larger. The real moments on neptunium, and their order, may be quite different, or they may vanish.", "Neptunium has no stable isotope, so this crystal is radioactive.", "With spin–orbit coupling a gap in r²SCAN+rVV10 is usually too narrow, so it needn't be nearer the real one than the gap without.", "r²SCAN+rVV10 can choose the wrong magnetic order, or give one to a crystal that really has none."], "caution": "Some of these results are doubtful; see the notes after them.", "structure": {"cell": {"a": 8.748, "c": 23.907}, "sites": [["Rb", "9d", 0.5, 0, 0.5], ["La", "9e", 0.5, 0, 0], ["Np", "3a", 0, 0, 0], ["Se", "6c", 0, 0, 0.2652], ["Se", "18h", 0.158, 0.842, 0.065]], "relaxed_in": "r²SCAN+rVV10", "before_relaxation": {"source": "a calculated one from the Alexandria database", "space_group": "R-3m", "cell": {"a": 8.819, "c": 24.301}, "sites": [["Rb", "9d", 0.5, 0, 0.5], ["La", "9e", 0.5, 0, 0], ["Np", "3a", 0, 0, 0], ["Se", "6c", 0, 0, 0.2663], ["Se", "18h", 0.158, 0.842, 0.0636]]}}, "values": {"formation_energy_eV_per_atom": -1.977, "energy_above_hull_meV_per_atom": 23, "cohesive_energy_eV_per_atom": 4.76, "band_gap_eV": 1.4, "gap_is_direct": false, "least_direct_gap_eV": 1.5, "density_g_per_cm3": 4.85, "volume_Å3_per_atom": 35.21, "magnetic_order": "antiferromagnetic", "kind_of_order_is_decided_in_this_method": false, "net_moment_μB_per_formula_unit": 0.0, "formation_energy_with_spin_orbit_eV_per_atom": -1.975, "band_gap_with_spin_orbit_eV": 1.24, "dimensions_of_bonding": 3, "is_polar": false, "nearest_neighbours_Å": {"Np–Se": 2.85, "La–Se": 3.0, "Rb–Se": 3.45}, "neighbours": {"Rb": "6 Se (2 at 3.45 and 4 at 3.46 Å) [RbSe₆ octahedron, angles 74 to 106°]", "La": "6 Se (2 at 3.00 and 4 at 3.02 Å) [LaSe₆ octahedron, angles 81 to 99°]", "Np": "6 Se at 2.85 Å [NpSe₆ octahedron, angles 87 to 93°]", "Se1": "3 La at 3.00 Å and 3 Rb at 3.45 Å", "Se2": "1 Np at 2.85 Å, 2 La at 3.02 Å and 2 Rb at 3.46 Å"}, "lowest_mixture_of_other_formulas": [{"formula": "RbLaSe2", "space_group": "R-3m", "share_of_atoms": 0.533, "formation_energy_eV_per_atom": -2.088, "structure_is_from": "the Materials Project"}, {"formula": "RbNpSe2", "space_group": "R-3m", "share_of_atoms": 0.267, "formation_energy_eV_per_atom": -1.794, "structure_is_from": "Alexandria"}, {"formula": "LaSe2", "space_group": "P2_1/c", "share_of_atoms": 0.2, "formation_energy_eV_per_atom": -2.043, "structure_is_from": "the Materials Project"}], "energy_above_that_mixture_meV_per_atom": 23}, "notes_on_the_results": {"notes": ["Through its 6 Se, La shares edges with 4 La and 2 Np. Through its 6 Se, Np shares edges with 6 La. That count leaves out Rb.", "The magnetic order is undecided, since the orders that were compared may have ended in different structures or states.", "Its gap is called direct or indirect in the zone of the magnetic cell, which is twice as large as the crystal's primitive cell and folds its bands. r²SCAN puts the filled 5f levels of neptunium too high and the empty ones too low, so the real gap may be much wider than r²SCAN's.", "Its band edges weren't searched for again with spin–orbit coupling, so its gap with that may be too wide."]}, "run_times": {"relaxation_and_ground_state": ["The learned potential PET-OMat, first guess at the structure, which DFT may not use (15 atoms): 8 s on 4 vCPUs (Intel Xeon).", "r²SCAN+rVV10 single point (15 atoms, 25 k-points, spin-polarised): 3.0 min on 4 vCPUs (Intel Xeon).", "r²SCAN+rVV10 single point, 6 runs (spin-polarised): from 40 s (15 atoms, 4×4×4 k-mesh, light settings) to 3.0 min (30 atoms, 32 k-points, light settings) on 16 vCPUs, summing to 8.8 min.", "r²SCAN+rVV10 relaxation, 4 runs (spin-polarised): from 89 s (15 atoms, 108 k-points, 2 steps) to 25 min (30 atoms, 64 k-points, 4 steps) on 16 vCPUs, summing to 33 min.", "r²SCAN+rVV10 single point with band energies, 3 runs (30 atoms, spin-polarised): from 77 s (9 k-points, bands at 7 k-points) to 4.7 min (64 k-points, bands at 42 k-points) on 16 vCPUs (AMD EPYC), summing to 10 min.", "r²SCAN+rVV10+SOC single point with band energies (30 atoms, 9 k-points, bands at 7 k-points): 13 min on 16 vCPUs (Intel Xeon).", "Together these used 18 vCPU-hours."]}}